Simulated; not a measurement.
{"formula": "TiSiO4", "space_group": "F-43m", "property": "point defect", "of": {"defect": "interstitial H"}, "method": {"name": "r²SCAN supercell at one k-point, searched from several starting structures in PBEsol, corrected for its size, and set against HSE06's band edges", "program": "VASP 6.6.1, with our DFT code for the band edges and the permittivity, and pydefect 0.10.1 for the correction"}, "notes": ["Charges from +1 to −1 were calculated, in a supercell of 48 atoms whose images lie 11.2 Å apart. There, at one mean-value k-point, away from Γ, VASP relaxed ten defect structures with PBEsol, and then, with r²SCAN, the best at each charge that the defect held. A relaxation stops, often at its first step in the second functional, once it is predicted to gain under 4 meV more in the first or 8 meV in the second, and that gain is counted. One that runs out of steps may have up to 50 meV left. The size correction (after Kumagai and Oba) uses a static permittivity of 4.7.", "Only its likeliest places were calculated, so a lower one may have been missed. Only the nearest neighbours are listed, so longer bonds may be left out. In such a compound of Ti, HSE06's gap may be too wide as well as too narrow, and the levels' depths err with it. The edges' error also passes into the formation energies of charged states, and of those with a shallow or localised carrier.", "The remaining notes are on the crystal's structure and ground state.", "In a wide-gap oxide of Ti, V, Nb, Ta, Mo or W, the gap in r²SCAN is typically 0 to 15% below the measured edge of absorption, by our tests."], "caution": "Some of these results are doubtful; see the notes after them.", "structure": {"cell": {"a": 7.89}, "sites": [["Ti", "4a", 0, 0, 0], ["Si", "4c", 0.25, 0.25, 0.25], ["O", "16e", 0.1316, 0.1316, 0.1316]], "relaxed_in": "r²SCAN", "starting_structure": "a calculated one from the Alexandria database"}, "values": {"host_band_gap_eV": 5.86, "stable_charges": [1, 0, -1], "transition_levels": [{"charges": "+1/0", "above_valence_band_eV": 4.15, "below_conduction_band_eV": 1.7}, {"charges": "0/-1", "above_valence_band_eV": 4.7, "below_conduction_band_eV": 1.15}], "formation_energy_with_fermi_level_at_valence_band_top_eV": {"+1": -1.75, "0": 2.4, "-1": 7.1}, "formation_energy_with_fermi_level_in_mid_gap_eV": 1.17, "growth_for_these_energies": {"favours_the_defect": "most", "chemical_potentials_from_elements_at_0_K_eV": {"H": -0.71}, "in_equilibrium_with": ["H₂ gas at 1000 K and 1 bar"]}, "unpaired_electrons": {"+1": 0, "0": 1, "-1": 0}, "capture_of_a_carrier": {"charge_before": 0, "captures": "hole", "zero_phonon_line_eV": 4.15, "relaxation_energy_eV": 1.23, "mean_phonon_energy_meV": 99, "huang_rhys_factor": null, "classical_barrier_to_nonradiative_capture_eV": 1.74, "emission_peak_if_radiative_eV": 2.93, "emission_width_at_300_K_eV": 0.84}}, "ground_state": {"method": "r²SCAN", "program": "our DFT code", "energy_above_hull_meV_per_atom": 85, "magnetic_order": "none"}, "notes_on_the_results": {"notes": ["Aligned by the mean electrostatic potential, HSE06's valence-band top lies 0.76 eV below r²SCAN's, and its conduction-band bottom 0.55 eV above r²SCAN's, whose gap is 4.55 eV with the supercell's settings. Unless it is said below, a deep level stays put while those edges move, so its depth changes by that edge's shift.", "At a charge of +1, it has 1 O at 0.99 Å. At a charge of 0, with one unpaired electron and 91% of the atoms' spin on one Ti, it has 1 O at 0.98 Å. At a charge of −1, it has 1 Si at 1.54 Å.", "At a charge of 0 the defect can capture a hole from the valence-band top, which frees 4.15 eV. The atoms then move, by 7.3 amu^½ Å in mass-weighted distance, and give 1.23 eV to phonons, so the emission peaks at 2.93 eV. Of that relaxation, 0.35 eV is the correction for the cell's size, mostly for the ions' polarisation beyond it. The motion and its forces are only those within the cell. By the forces that set off that motion, the phonons' mean energy is 99 meV, and so the Huang–Rhys factor is 12. That makes the band 0.82 eV wide at half its height in the cold, and 0.84 eV at 300 K. The two states' parabolas cross 1.7 eV up, which is the classical barrier to capture without light. Any error in HSE06's gap passes into these energies. Stiff modes rule the phonons' mean energy, and far softer ones the atoms' motion, so that Huang–Rhys factor can't be trusted. The hole is taken from its band's edge, though by this method it first traps itself in this crystal, by 0.41 eV, which would lower the zero-phonon line by as much. In our tests in GaN, this method's emission peaks were 0.15 to 0.9 eV too low.", "H₂ is taken as no richer than at 1000 K and 1 bar, and all else is at 0 K. Steam and hydrogen's other gaseous compounds are counted only as solids at 0 K, so in a crystal that hydrogen reduces easily the true formation energy is higher. With the Fermi level less than 1.75 eV above the valence-band top its energy is below zero, so it would form until it had pushed the Fermi level back."], "on_the_method": {"known_error": "This sort of defect wasn't checked systematically, but donors' levels deeper than 0.1 eV were 0.4 eV from measured ones on average, and anion vacancies' 0.6 eV; formation energies were 0.5 eV off for Schottky and Frenkel pairs, nearly all in halides, and a like calculation of neutral oxygen vacancies was 0.8 eV off."}}, "run_times": {"this_property": ["Our DFT code, r²SCAN single point (6 atoms, 4×4×4 k-mesh): 4 s on 4 vCPUs (AMD EPYC).", "Our DFT code, HSE06 single point (6 atoms, 4×4×4 k-mesh): 13 s on 16 vCPUs (AMD EPYC).", "Our DFT code, r²SCAN single point with band energies (6 atoms, 6×6×6 k-mesh, bands at 4 k-points): 5 s on 4 vCPUs (AMD EPYC).", "Our DFT code, r²SCAN DFPT Γ-point phonons, permittivity and Born charges with their ground state (6 atoms, 4×4×4 k-mesh, further k-points of its own for the field's response): 20 s on 4 vCPUs (AMD EPYC).", "pydefect, finite-size charge corrections, 12 runs: 2 s each on 4 vCPUs (AMD EPYC), summing to 24 s.", "Its runs, timed or not, include those on the perfect crystal, and any on an element, but not those behind its hull of competing phases."]}}